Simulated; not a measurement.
{"series": "Ions by the loss of OMe from Sn(OMe)ₙ, in the gas", "what_changes": "the number of OMe ligands, n", "about": "These values are gathered from the members' own records, and the series may have further members that aren't given here. A pair of members is compared in the methods that have both. The methods disagree on it if two put it in opposite orders, each by more than any stated margin, and it's otherwise too close to tell if one is within that margin. Signs are counted likewise. A percentage is null where the mean size is within the margin. Agreement between methods doesn't show that they're right.", "quantities": [{"quantity": "the threshold at 0 K of dissociative attachment, with the electron on what is lost, in eV", "methods_and_checks": ["A threshold is the least energy that an electron has to bring for the parts at rest, with no barrier or resonance calculated, and a negative one means that the step gives out energy. Single points in PySCF, in a triple-zeta basis with diffuse functions (quadruple zeta for CCSD(T)), on ωB97X-D3(BJ) structures, with a shared spin–orbit shift and, unless the value is vertical, zero-point energy. A member may never have been made. Each ion has the lowest form that any start reached. Other isomers weren't searched for, and may lie lower. Thresholds of attachment aren't checked against measurements."], "members": [{"member": "e⁻ + Sn(OMe) → Sn + OCH3⁻", "note": "One determinant may give only part of the spin–orbit lowering of the free Sn, so thresholds that produce it may be too high.", "ωB97M-V": 1.62, "PBE0-D3(BJ)": 1.62, "r²SCAN-D4": 1.66, "B2GP-PLYP-D3(BJ)": 1.69, "CCSD(T)": 1.64}, {"member": "e⁻ + Sn(OMe)2 → Sn(OMe) + OCH3⁻", "ωB97M-V": 2.01, "PBE0-D3(BJ)": 1.96, "r²SCAN-D4": 1.98, "B2GP-PLYP-D3(BJ)": 2.07, "CCSD(T)": 2.07}, {"member": "e⁻ + Sn(OMe)3 → Sn(OMe)2 + OCH3⁻", "ωB97M-V": -0.32, "PBE0-D3(BJ)": -0.25, "r²SCAN-D4": -0.15, "B2GP-PLYP-D3(BJ)": -0.35, "CCSD(T)": -0.31}, {"member": "e⁻ + Sn(OMe)4 → Sn(OMe)3 + OCH3⁻", "ωB97M-V": 1.58, "PBE0-D3(BJ)": 1.46, "r²SCAN-D4": 1.34, "B2GP-PLYP-D3(BJ)": 1.61, "CCSD(T)": 1.73}], "agreement": {"margin": 0.05, "all methods": {"on_each_member's_sign": {"agree": 4, "disagree": 0}, "on_each_pair's_order": {"agree": 5, "disagree": 1}}, "PBE0-D3(BJ) against ωB97M-V": {"on_each_member's_sign": {"agree": 4, "disagree": 0}, "on_each_pair's_order": {"agree": 5, "disagree": 0, "too_close_to_tell": 1}, "mean_difference": -0.025, "mean_absolute_difference_as_percent_of_the_mean_size": 4.3, "mean_absolute_difference_in_changes_between_members_as_percent_of_their_mean_size": 8.8}, "r²SCAN-D4 against ωB97M-V": {"on_each_member's_sign": {"agree": 4, "disagree": 0}, "on_each_pair's_order": {"agree": 5, "disagree": 0, "too_close_to_tell": 1}, "mean_difference": -0.015, "mean_absolute_difference_as_percent_of_the_mean_size": 8.7, "mean_absolute_difference_in_changes_between_members_as_percent_of_their_mean_size": 18.5}, "B2GP-PLYP-D3(BJ) against ωB97M-V": {"on_each_member's_sign": {"agree": 4, "disagree": 0}, "on_each_pair's_order": {"agree": 5, "disagree": 0, "too_close_to_tell": 1}, "mean_difference": 0.0325, "mean_absolute_difference_as_percent_of_the_mean_size": 3.4, "mean_absolute_difference_in_changes_between_members_as_percent_of_their_mean_size": 4.7}, "CCSD(T) against ωB97M-V": {"on_each_member's_sign": {"agree": 4, "disagree": 0}, "on_each_pair's_order": {"agree": 5, "disagree": 0, "too_close_to_tell": 1}, "mean_difference": 0.06, "mean_absolute_difference_as_percent_of_the_mean_size": 4.3, "mean_absolute_difference_in_changes_between_members_as_percent_of_their_mean_size": 6.5}}}, {"quantity": "the threshold at 0 K of dissociative ionisation, in eV", "methods_and_checks": ["A threshold is the least energy that an electron has to bring for the parts at rest, with no barrier or resonance calculated, and a negative one means that the step gives out energy. Single points in PySCF, in a triple-zeta basis with diffuse functions (quadruple zeta for CCSD(T)), on ωB97X-D3(BJ) structures, with a shared spin–orbit shift and, unless the value is vertical, zero-point energy. A member may never have been made. Each ion has the lowest form that any start reached. Other isomers weren't searched for, and may lie lower. The check that follows covers only the members that are marked as within it. On 16 measured thresholds of dissociative ionisation (of halomethanes, three hydrides and three carbonyls), ωB97M-V is off by a mean of 0.25 eV (2.1%), which passes the limit of 3% that was set beforehand, as do its trends."], "members": [{"member": "e⁻ + Sn(OMe) → Sn⁺ + OCH3 + 2 e⁻", "ωB97M-V": 10.12, "PBE0-D3(BJ)": 10.15, "r²SCAN-D4": 10.3, "B2GP-PLYP-D3(BJ)": 10.26, "CCSD(T)": 10.31}, {"member": "e⁻ + Sn(OMe)2 → Sn(OMe)⁺ + OCH3 + 2 e⁻", "ωB97M-V": 9.88, "PBE0-D3(BJ)": 9.79, "r²SCAN-D4": 9.84, "B2GP-PLYP-D3(BJ)": 9.91, "CCSD(T)": 10.03}, {"member": "e⁻ + Sn(OMe)3 → Sn(OMe)2⁺ (rearranged) + OCH3 + 2 e⁻", "note": "Sn(OMe)2⁺ has 1 stretched or broken C–H bond (2.16 Å) and 1 new O–H contact at a bonding distance (0.98 Å). So this value isn't comparable with an intact ion's.", "ωB97M-V": 9.49, "PBE0-D3(BJ)": 9.38, "r²SCAN-D4": 9.5, "B2GP-PLYP-D3(BJ)": 9.49, "CCSD(T)": 9.68}, {"member": "e⁻ + Sn(OMe)4 → Sn(OMe)3⁺ + OCH3 + 2 e⁻", "ωB97M-V": 10.67, "PBE0-D3(BJ)": 10.46, "r²SCAN-D4": 10.42, "B2GP-PLYP-D3(BJ)": 10.64, "CCSD(T)": 10.79}], "agreement": {"margin": 0.05, "all methods": {"on_each_member's_sign": {"agree": 4, "disagree": 0}, "on_each_pair's_order": {"agree": 6, "disagree": 0}}, "PBE0-D3(BJ) against ωB97M-V": {"on_each_member's_sign": {"agree": 4, "disagree": 0}, "on_each_pair's_order": {"agree": 6, "disagree": 0}, "mean_difference": -0.095, "mean_absolute_difference_as_percent_of_the_mean_size": 1.1, "mean_absolute_difference_in_changes_between_members_as_percent_of_their_mean_size": 19.6}, "r²SCAN-D4 against ωB97M-V": {"on_each_member's_sign": {"agree": 4, "disagree": 0}, "on_each_pair's_order": {"agree": 6, "disagree": 0}, "mean_difference": -0.025, "mean_absolute_difference_as_percent_of_the_mean_size": 1.2, "mean_absolute_difference_in_changes_between_members_as_percent_of_their_mean_size": 35.4}, "B2GP-PLYP-D3(BJ) against ωB97M-V": {"on_each_member's_sign": {"agree": 4, "disagree": 0}, "on_each_pair's_order": {"agree": 6, "disagree": 0}, "mean_difference": 0.035, "mean_absolute_difference_as_percent_of_the_mean_size": 0.5, "mean_absolute_difference_in_changes_between_members_as_percent_of_their_mean_size": 14.3}, "CCSD(T) against ωB97M-V": {"on_each_member's_sign": {"agree": 4, "disagree": 0}, "on_each_pair's_order": {"agree": 6, "disagree": 0}, "mean_difference": 0.162, "mean_absolute_difference_as_percent_of_the_mean_size": 1.6, "mean_absolute_difference_in_changes_between_members_as_percent_of_their_mean_size": 6.6}}}, {"quantity": "the threshold at 0 K of dissociative attachment, with the electron on what remains, in eV", "methods_and_checks": ["A threshold is the least energy that an electron has to bring for the parts at rest, with no barrier or resonance calculated, and a negative one means that the step gives out energy. Single points in PySCF, in a triple-zeta basis with diffuse functions (quadruple zeta for CCSD(T)), on ωB97X-D3(BJ) structures, with a shared spin–orbit shift and, unless the value is vertical, zero-point energy. A member may never have been made. Each ion has the lowest form that any start reached. Other isomers weren't searched for, and may lie lower. Thresholds of attachment aren't checked against measurements."], "members": [{"member": "e⁻ + Sn(OMe) → Sn⁻ + OCH3", "ωB97M-V": 1.97, "PBE0-D3(BJ)": 1.74, "r²SCAN-D4": 1.69, "B2GP-PLYP-D3(BJ)": 2.07, "CCSD(T)": 1.94}, {"member": "e⁻ + Sn(OMe)2 → Sn(OMe)⁻ + OCH3", "ωB97M-V": 2.58, "PBE0-D3(BJ)": 2.34, "r²SCAN-D4": 2.3, "B2GP-PLYP-D3(BJ)": 2.7, "CCSD(T)": 2.66}, {"member": "e⁻ + Sn(OMe)3 → Sn(OMe)2⁻ + OCH3", "ωB97M-V": 0.46, "PBE0-D3(BJ)": 0.4, "r²SCAN-D4": 0.47, "B2GP-PLYP-D3(BJ)": 0.53, "CCSD(T)": 0.56}, {"member": "e⁻ + Sn(OMe)4 → Sn(OMe)3⁻ + OCH3", "ωB97M-V": -0.08, "PBE0-D3(BJ)": -0.13, "r²SCAN-D4": -0.18, "B2GP-PLYP-D3(BJ)": 0.03, "CCSD(T)": 0.12}], "agreement": {"margin": 0.05, "all methods": {"on_each_member's_sign": {"agree": 3, "disagree": 1}, "on_each_pair's_order": {"agree": 6, "disagree": 0}}, "PBE0-D3(BJ) against ωB97M-V": {"on_each_member's_sign": {"agree": 4, "disagree": 0}, "on_each_pair's_order": {"agree": 6, "disagree": 0}, "mean_difference": -0.145, "mean_absolute_difference_as_percent_of_the_mean_size": 11.4, "mean_absolute_difference_in_changes_between_members_as_percent_of_their_mean_size": 7.8}, "r²SCAN-D4 against ωB97M-V": {"on_each_member's_sign": {"agree": 4, "disagree": 0}, "on_each_pair's_order": {"agree": 6, "disagree": 0}, "mean_difference": -0.163, "mean_absolute_difference_as_percent_of_the_mean_size": 13.2, "mean_absolute_difference_in_changes_between_members_as_percent_of_their_mean_size": 11.1}, "B2GP-PLYP-D3(BJ) against ωB97M-V": {"on_each_member's_sign": {"agree": 3, "disagree": 0, "too_close_to_tell": 1}, "on_each_pair's_order": {"agree": 6, "disagree": 0}, "mean_difference": 0.1, "mean_absolute_difference_as_percent_of_the_mean_size": 7.9, "mean_absolute_difference_in_changes_between_members_as_percent_of_their_mean_size": 1.7}, "CCSD(T) against ωB97M-V": {"on_each_member's_sign": {"agree": 3, "disagree": 1}, "on_each_pair's_order": {"agree": 6, "disagree": 0}, "mean_difference": 0.0875, "mean_absolute_difference_as_percent_of_the_mean_size": 8.1, "mean_absolute_difference_in_changes_between_members_as_percent_of_their_mean_size": 7.5}}}]}